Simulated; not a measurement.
{"formula": "NbVPt14", "space_group": "P4/mmm", "property": "altermagnetism and spin splitting", "method": {"name": "r²SCAN", "program": "dft", "known_error": "Its classing of a given order agreed with a second analysis for all 137 antiferromagnets in our tests, so it is as sure as the calculated order and structure."}, "notes": ["The values leave out spin–orbit coupling.", "The remaining notes are on the crystal's structure and ground state.", "r²SCAN can give a metal moments that are too large, or that the real one lacks, and can choose the wrong order."], "values": {"is_altermagnet": false, "largest_spin_moment_within_a_sphere_μB": 1.36}, "structure": {"cell": {"a": 5.546, "c": 7.93}, "sites": [["Nb", "1a", 0, 0, 0], ["V", "1c", 0.5, 0.5, 0], ["Pt", "1b", 0, 0, 0.5], ["Pt", "1d", 0.5, 0.5, 0.5], ["Pt", "2e", 0, 0.5, 0.5], ["Pt", "2f", 0, 0.5, 0], ["Pt", "8r", 0.2514, 0.2514, 0.2414]], "relaxed_in": "r²SCAN", "starting_structure": "a calculated one from the Alexandria database"}, "ground_state": {"method": "r²SCAN", "program": "dft", "energy_above_hull_meV_per_atom": 34, "magnetic_order": "antiferromagnetic"}, "notes_on_the_results": {"notes": ["In the calculated order, spins are parallel out to 7.84 Å, and opposed in all of the V–V pairs at 7.93 Å and in all at 9.68 Å. The real crystal's pattern can be another.", "It isn't an altermagnet, since a translation takes one spin's atoms to the other's, which makes the two spins' bands the same at every k-point. None of the orders that were searched is one."]}}